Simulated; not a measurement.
{"formula": "NaNi2(SeO4)2(OH)·H2O", "space_group": "Cm", "property": "magnetic ground state among collinear orders", "method": {"name": "r²SCAN+U (U = 2.4 eV on Ni)", "program": "dft", "known_error": "On oxides and halides with a U in our tests, it told rightly whether a magnet has a net moment or is an antiferromagnet in 158 of 184, missed measured ordered moments by 0.3 μB on average, and gave an order to 10 of 11 that really have none. Its competing phases and elements may have used any of our builds. Put on one zero, their energies agreed within 0.13 meV per atom in nine of ten, but about one magnetic run in fifty ended in another state."}, "notes": ["The moments are spins alone, and a site's is that within a sphere whose radius is about 0.4 of its atom's shortest bond.", "A label such as O1 counts that element's sites, in the structure's order.", "In our tests on oxides of divalent Mn or Ni, the gap in r²SCAN with a U was mostly too narrow, by up to 1.8 eV."], "caution": "Some of these results are doubtful; see the notes after them.", "structure": {"cell": {"a": 8.864, "b": 6.255, "c": 7.509, "beta": 114.67}, "sites": [["Na", "2a", -0.0011, 0, -0.0007], ["Ni", "4b", 0.248, 0.248, 0.5013], ["H", "2a", 0.1837, 0, 0.7212], ["H", "2a", 0.8109, 0, 0.2739], ["H", "2a", 0.9849, 0, 0.4896], ["Se", "2a", 0.4129, 0, 0.2082], ["Se", "2a", 0.5852, 0, 0.7924], ["O", "2a", 0.1484, 0, 0.58], ["O", "2a", 0.2664, 0, 0.9889], ["O", "2a", 0.3189, 0, 0.3624], ["O", "2a", 0.6806, 0, 0.6397], ["O", "2a", 0.7316, 0, 0.0122], ["O", "2a", 0.8471, 0, 0.4161], ["O", "4b", 0.0295, 0.2835, 0.2497], ["O", "4b", 0.4689, 0.2167, 0.7506]], "relaxed_in": "r²SCAN+U (U = 2.4 eV on Ni)", "starting_structure": "a calculated one from the Materials Project"}, "values": {"magnetic_order": "antiferromagnetic", "kind_of_order_is_decided_in_this_method": true, "net_moment_μB_per_formula_unit": 0.0, "site_moments_μB": {"Ni": [1.71, -1.71], "O1": [0.04, -0.04], "O3": [0.05, -0.05], "O7": [0.03, -0.03], "O8": [0.03, -0.03]}, "list_of_orders": [{"order": "the ground state's order (spins opposed in none of the Ni–Ni pairs at 3.10 Å, all at 3.15 Å, half at 4.43 Å and half at 6.95 Å)", "energy_meV_per_magnetic_atom": -0.7}, {"order": "spins opposed in all of the Ni–Ni pairs at 3.10 Å, all at 3.15 Å, none at 4.43 Å and none at 6.95 Å", "energy_meV_per_magnetic_atom": -0.3}, {"order": "spins opposed in all of the Ni–Ni pairs at 3.10 Å, all at 3.15 Å, all at 4.43 Å and all at 6.95 Å", "energy_meV_per_magnetic_atom": -0.2}, {"order": "spins opposed in all of the Ni–Ni pairs at 3.10 Å, all at 3.15 Å, none at 4.43 Å and all at 6.95 Å", "energy_meV_per_magnetic_atom": -0.2}, {"order": "parallel spins", "energy_meV_per_magnetic_atom": 0}]}, "ground_state": {"method": "r²SCAN+U", "program": "dft", "energy_above_hull_meV_per_atom": 0}, "notes_on_the_results": {"notes": ["By their coarse meshes of k-points, the list's energies can be several meV off.", "The lowest orders that were compared lie within 1 meV per magnetic atom of each other, so in this method the crystal would order only below about 10 K, if at all, unless other pairs of spins couple more strongly.", "Spins are parallel out to 3.10 Å, and opposed in all of the Ni–Ni pairs at 3.15 Å and in half at 4.43 Å. The spins form (1 1 −1) layers 2.3 Å apart, two up and two down.", "This is the lowest state found from 11 collinear starts. The list's distances and energies, per Ni, are from rougher runs with fewer k-points, on the structure relaxed from parallel spins. With the full k-points, and relaxed only where that promised a gain, this state lies 0.7 meV per Ni below parallel spins. Relaxing this order promised next to no gain, so its structure is the one to which the parallel start relaxed. The list leaves out further states, from −0.2 up."]}}